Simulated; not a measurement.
{"formula": "Mn2Ti3O8", "space_group": "C2/m", "property": "magnetic ordering temperature, exchange couplings and magnons", "method": {"name": "r²SCAN+U (U = 1.7 eV on Mn and 1.4 eV on Ti) fit to collinear orders' energies, with a classical Monte Carlo", "program": "The DFT code and UppASD 6.0.2", "known_error": "On oxides and fluorides with a U it was mostly too low, and came within a quarter of the measured ordering temperature for 7 of 9 in our first test but only 1 of 11 in a second, where it gave 0.1 to 2 times the measured one, and it was far too high for a ferromagnetic iodide."}, "notes": ["These values belong to the calculated collinear order, which may well not be the real one, and another order would have others.", "The couplings are from the energies of collinear orders, with the relaxed crystal held. 19 runs were made, in cells of up to 26 atoms. The k-meshes have 32 to 72 points.", "The model leaves out anisotropy, which can hold a collinear order against a small gain.", "The Curie–Weiss temperature is much rougher than an ordering temperature, and can have the wrong sign where couplings compete.", "A coupling's neighbours are the number of such pairs that an atom of its first site has, on average.", "With the same couplings, quantum spins S would have mean-field and Curie–Weiss temperatures (S + 1)/S times as large as these classical ones.", "With a U the couplings and magnons may still be too strong. Classical spins order too low, which can hide that in the temperature.", "The remaining notes are on the crystal's structure and ground state.", "In our tests on oxides of divalent Mn or Ni, the gap in r²SCAN with a U was mostly too narrow, by up to 1.8 eV.", "r²SCAN+U can choose the wrong magnetic order, or give one to a crystal that really has none."], "caution": "Some of these results are doubtful; see the notes after them.", "structure": {"cell": {"a": 10.562, "b": 5.985, "c": 5.001, "beta": 111.04}, "sites": [["Mn", "4i", 0.2795, 0, 0.845], ["Ti", "2a", 0, 0, 0], ["Ti", "4h", 0, 0.2661, 0.5], ["O", "4i", 0.1042, 0, 0.413], ["O", "4i", 0.3953, 0, 0.5705], ["O", "8j", 0.1116, 0.2245, 0.9016]], "relaxed_in": "r²SCAN+U (U = 1.7 eV on Mn and 1.4 eV on Ti)", "starting_structure": "a calculated one from the Alexandria database"}, "values": {"neel_temperature_K": null, "mean_field_temperature_K": null, "curie_weiss_temperature_K": -2.7, "model_keeps_the_order": false, "magnon_bandwidth_meV": null, "mean_spins_with_what_they_induce_μB": {"Mn": 5.0}, "chief_couplings": [{"pair": "Mn–Mn", "distance_Å": 3.53, "neighbours": 2, "spins": "parallel", "J_meV": 0.36}, {"pair": "Mn–Mn", "distance_Å": 4.35, "neighbours": 1, "spins": "parallel", "J_meV": 0.38}, {"pair": "Mn–Mn", "distance_Å": 4.44, "neighbours": 2, "spins": "opposed", "J_meV": 0.06}, {"pair": "Mn–Mn", "distance_Å": 5.0, "neighbours": 2, "spins": "opposed", "J_meV": -0.1}, {"pair": "Mn–Mn", "distance_Å": 5.67, "neighbours": 1, "spins": "opposed", "J_meV": -0.08}, {"pair": "Mn–Mn", "distance_Å": 5.99, "neighbours": 2, "spins": "parallel", "J_meV": -0.08}, {"pair": "Mn–Mn", "distance_Å": 6.07, "neighbours": 4, "spins": "parallel", "J_meV": 0.12}, {"pair": "Mn–Mn", "distance_Å": 6.55, "neighbours": 1, "spins": "opposed", "J_meV": -0.94}, {"pair": "Mn–Mn", "distance_Å": 6.55, "neighbours": 4, "spins": "opposed", "J_meV": -0.12}, {"pair": "Mn–Mn", "distance_Å": 6.62, "neighbours": 1, "spins": "parallel", "J_meV": -0.58}]}, "ground_state": {"method": "r²SCAN+U", "program": "dft", "energy_above_hull_meV_per_atom": 35, "magnetic_order": "antiferromagnetic"}, "notes_on_the_results": {"notes": ["They are fitted to E = −Σ J e·e over pairs of unit vectors, so a positive J favours parallel spins. There are 10 couplings, out to 6.6 Å, which take in those of longer bonds. The fit misses the energies by 0.01 meV per spin, where those energies span 2.4 meV per spin.", "All of one atom's couplings add up to: Mn +2.43 meV. In such a sum each counts as positive where it favours this order. In the model, parallel spins lie 1.6 meV per spin above this order, with the structure held.", "Cooled in UppASD, the model ends in a spiral or canted state, 0.05 meV per spin below this order. That gain is 3.9% of the cooled state's energy. In that state the Mn–Mn pairs at 6.07 Å that are parallel in this order have a mean cosine of +0.62, and the Mn–Mn pairs at 6.62 Å that are parallel in this order have a mean cosine of +0.02.", "In a classical Monte Carlo (UppASD) the cooled state orders at 5.0 K, against 9.7 K in mean field. Since that state isn't the collinear order that was calculated, neither of its temperatures is given as a value."]}, "run_times": {"this_property": ["r²SCAN+U single point, 10 runs (spin-polarised): from 17 s (13 atoms, 72 k-points) to 52 s (26 atoms, 32 k-points) on 4 vCPUs (AMD EPYC), summing to 5.0 min.", "r²SCAN+U single point, 9 runs (26 atoms, spin-polarised): from 10 s (36 k-points) to 28 s (40 k-points) on 16 vCPUs, summing to 2.1 min.", "UppASD, classical Heisenberg Monte Carlo temperature scan with the model's ground state (4 spins and 40 couplings per cell, supercells of some thousands of spins): 24 s on 16 vCPUs (Intel Xeon).", "Together these used 60 vCPU-minutes."]}}